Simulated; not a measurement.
{"formula": "MgO", "space_group": "Fm-3m", "property": "the elastic constants, and the bulk, shear and Young's moduli", "method": {"name": "small strains, starting from the crystal as relaxed in optB86b-vdW", "program": "VASP 6.6.1", "run_in": "optB86b-vdW", "as_run": ["VASP strained the relaxed crystal, in optB86b-vdW."], "in_general": "The cell is strained slightly along each independent direction, its atoms are relaxed, and the elastic constants are read from the stresses, in the ground state's own method and magnetic order. The moduli are Hill's means for a dense polycrystal at 0 K. They say how a perfect crystal gives at first, and nothing of when it yields or breaks. Our DFT code, VASP or ABINIT gives the forces and stresses, and our own scripts fit the constants to them. Outside our DFT code they also relax the atoms, and they correct VASP's stress for its cutoff."}, "notes": ["VASP strained the relaxed crystal, in optB86b-vdW."], "values": {"bulk_modulus_in_GPa": 156, "shear_modulus_in_GPa": 126, "Young's_modulus_in_GPa": 298}, "structure": {"cell": {"a": 4.228}, "sites": [["Mg", "4a", 0, 0, 0], ["O", "4b", 0.5, 0.5, 0.5]], "relaxed_in": "optB86b-vdW", "starting_structure": "a measured one from the Crystallography Open Database"}, "notes_on_the_results": {"notes": ["Elastic constants in GPa (atoms relaxed under strains of about 1%): C₁₁ = 291, C₁₂ = 88.1, C₄₄ = 146.", "A polycrystal, by Hill's mean: bulk modulus 156 GPa, shear modulus 126 GPa, Young's modulus 298 GPa, Poisson's ratio 0.18."]}, "run_times": {"this_calculation": ["The learned potential PET-OMat, finite-difference Hessian to precondition DFT's relaxation, 2 runs (2 atoms): 1 s each on 4 vCPUs (AMD EPYC).", "VASP, optB86b-vdW relaxation in a fixed cell for the elastic constants, 2 runs (2 atoms, 10×10×10 k-mesh, 1 step): 14 to 20 s each on 16 vCPUs.", "Together these used 9.2 vCPU-minutes."]}}